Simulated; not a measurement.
{"formula": "TlZnGaO4", "space_group": "R3m", "property": "electric field gradients and quadrupole couplings", "method": {"name": "r²SCAN", "program": "dft", "known_error": "In our tests on 74 crystals, 83 quadrupole couplings of various elements lay typically 10% from the measured ones, and within 25% four times in five, though small ones can be far off."}, "notes": ["The gradients are for atoms at rest. Vzz is the tensor's principal value of largest size. A coupling is the size of eQVzz/h, for the isotope's tabulated quadrupole moment Q (Stone, IAEA, INDC(NDS)-0833, 2021). A site's number counts its element's sites in the structure's order.", "Spin–orbit coupling is left out, which can move the gradients at and beside Tl. In our tests it moved some heavy elements' by next to nothing, and Bi's in Bi₂Se₃ by over half.", "We haven't compared a gradient at Tl with measurement, so the known error doesn't cover it.", "The remaining notes are on the crystal's structure and ground state.", "The gap of an oxide of Zn, Cd, In or tetravalent Sn in r²SCAN is often half the real one."], "values": {"sites": {"Tl": {"Vzz_1e21_V_per_m2": 11.5, "asymmetry": 0.0}, "Zn": {"Vzz_1e21_V_per_m2": -0.141, "asymmetry": 0.0, "isotope": "67Zn", "quadrupole_coupling_size_MHz": 0.417, "highest_NQR_line_MHz": 0.125}, "Ga": {"Vzz_1e21_V_per_m2": -7.1, "asymmetry": 0.0, "Vzz_axis": "along c (towards a neighbouring O)", "isotope": "69Ga", "quadrupole_coupling_size_MHz": 29.4, "highest_NQR_line_MHz": 14.7}, "O1": {"Vzz_1e21_V_per_m2": -10.2, "asymmetry": 0.0, "isotope": "17O", "quadrupole_coupling_size_MHz": 6.34, "highest_NQR_line_MHz": 1.9}, "O2": {"Vzz_1e21_V_per_m2": 0.29, "asymmetry": 0.0, "isotope": "17O", "quadrupole_coupling_size_MHz": 0.177, "highest_NQR_line_MHz": 0.053}, "O3": {"Vzz_1e21_V_per_m2": 2.78, "asymmetry": 0.0, "isotope": "17O", "quadrupole_coupling_size_MHz": 1.72, "highest_NQR_line_MHz": 0.516}, "O4": {"Vzz_1e21_V_per_m2": 0.98, "asymmetry": 0.0, "isotope": "17O", "quadrupole_coupling_size_MHz": 0.606, "highest_NQR_line_MHz": 0.182}}}, "structure": {"cell": {"a": 3.379, "c": 25.946}, "sites": [["Tl", "3a", 0, 0, 0], ["Zn", "3a", 0, 0, 0.2136], ["Ga", "3a", 0, 0, 0.7861], ["O", "3a", 0, 0, 0.1211], ["O", "3a", 0, 0, 0.2897], ["O", "3a", 0, 0, 0.7117], ["O", "3a", 0, 0, 0.8613]], "relaxed_in": "r²SCAN", "starting_structure": "a calculated one, made by putting other elements into a structure from the Materials Project or the Crystallography Open Database and relaxing it with the learned potential PET-OMat"}, "ground_state": {"method": "r²SCAN", "program": "dft", "energy_above_hull_meV_per_atom": 41, "magnetic_order": "none"}, "notes_on_the_results": {"notes": ["By Löwdin's projections, Ga's p orbital along the axis of Vzz holds 0.46 electrons, and the two across it 0.41 each on average. These counts move charge from anions to cations, so they compare only between sites with like neighbours, and to about 0.03 electron. In our tests an imbalance of under 0.2 electron followed the gradient poorly."]}, "run_times": {"this_property": ["r²SCAN single point with electric field gradients (7 atoms, 578 k-points): 20 s on 4 vCPUs (Intel Xeon).", "r²SCAN single point (7 atoms, 578 k-points): 18 s on 4 vCPUs (Intel Xeon).", "Together these used 2.5 vCPU-minutes."]}}